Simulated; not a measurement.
{"material": "amorphous Si₁O₀.₈N₀.₈ on Si", "family": "amorphous insulators on silicon, germanium and other cubic channels", "design": {"channel": "Si", "host": "Si", "guest": null, "share": 0.5, "nitrogen": 0.5}, "what": "one periodic stack of amorphous Si₁O₀.₈N₀.₈ and Si(001), with two interfaces", "formula": "N50O49Si142", "method": "A stack is periodic, with two abrupt interfaces on Si(001), and has no native oxide, interlayer, hydrogen or fixed charge. The insulator has just enough extra anions to take the electrons of the faces' cut bonds. The insulator was melted and quenched between the faces by the learned potential PET-MAD, with every mass set to 25 u, under restraints that keep the channel whole, its back bonds free of anions, the anions apart and the film unpolarised. Then r²SCAN relaxed it for up to about eight steps at one k-point, with the channel's inner planes held, and lined up the two sides by the potentials at their atoms. The insulator's edges are medians over 5 cells of the glass alone, which PET-MAD quenched and r²SCAN relaxed. They are from PBE0 with 1/ε∞ of exact exchange, in one snapshot of PET-MAD's zero-point and 300 K vibrations. The channel's edges are HSE06's at r²SCAN's lattice, with the valence edge raised as spin–orbit coupling raises r²SCAN's. The code is our DFT code, but for the channel's lattice and spin–orbit shift and the glass's ε∞, which are VASP's.", "check_against_measurements": {"summary": "This method failed its check, against internal photoemission from one group on 12 channels and photoemission from seven groups on silicon. Between channels, a change in the insulator's conduction edge over the channel's valence edge was 0.68 eV off (root mean square), where 0.5 was allowed and predicting no change gives 0.70. A change of insulator was 0.69 eV off for electrons, against 0.64, and 0.87 for holes, against 0.92. Without silica, both were about twice as far off as predicting no change. Against internal photoemission, the conduction edges of insulators other than silica lay 0.5 eV too low on silicon, on average, and 0.5 eV too high on germanium. Barriers for holes were 0.7 eV too high on average, and Al₂O₃'s and HfO₂'s on silicon 0.9 to 2.3 eV too high. Nine of the alloy channels weren't compared, SiGe among them. The channel's gap, which the barrier for electrons subtracts, is unchecked, as are the density, the permittivity and the bonds.", "properties": {}}, "caveats": ["The potential feels no long-range field, and it sets where the ions near the interface end up, and so the interface's dipole. Melting eight pairs again in r²SCAN moved their mean barriers by up to 0.7 eV, and the standard errors leave that out.", "A stack has a gap if r²SCAN gives it over 0.3 eV at its one k-point. The others are averaged in, and the mean is unsound if they are the majority.", "By our own rule, a cell is partly crystallised if its cations' strongest Bragg peak is over half a perfect crystal's. Glassy ones have 0.15 to 0.4 of it, and some lie between.", "The hybrid's gaps of these glasses can miss those of real films by about 2 eV either way. Silica's is 9.9 eV against a measured 8.9 (Afanas'ev and Stesmans, 2000)."], "against_photoemission": "This very pair wasn't compared. In the check's SiO₂ on Si, the insulator's conduction edge over the channel's valence edge is 0.11 eV below the median of 3 series of measurements (whose values span 0.2 eV), and the barrier for holes is 1.13 eV above the median of 5 series of measurements (whose values span 0.5 eV). Nitrogen moves the valence edge, and this design may miss by another amount.", "this_stack": {"electron_barrier_ev": null, "hole_barrier_ev": null, "r2scan_gap_at_one_k_point_ev": 0.072}, "mean_of_all_stacks": {"electron_barrier_ev": null, "hole_barrier_ev": null, "percent_with_a_gap": 20.0}, "partly_crystallised": false, "strongest_bragg_peak_of_the_cations": 0.239, "mean_atom_of_the_channel_faces": {"bonds_to_insulator_anions": 1.875, "bonds_to_insulator_cations": 0.375, "bonds_along_the_face": 0.0, "share_with_under_four_bonds": 0.0}, "largest_force_left_ev_angstrom": 0.12, "quench_ps": 13.8, "structure_from_learned_potential": {"lattice_angstrom": [[10.88, 0.0, 0.0], [0.0, 10.88, 0.0], [0.0, 0.0, 33.068]], "sites_fractional": [["Si", 0.0393, 0.0388, 0.4173], ["Si", 0.2339, 0.2655, 0.4166], ["Si", 0.9771, 0.4909, 0.4052], ["Si", 0.2757, 0.7458, 0.4093], ["Si", 0.467, 0.9663, 0.418], ["Si", 0.7886, 0.2689, 0.4226], ["Si", 0.5262, 0.5363, 0.4129], ["Si", 0.7511, 0.7312, 0.4097], ["Si", 0.1281, 0.3828, 0.3683], ["Si", 0.3716, 0.1296, 0.3771], ["Si", 0.1293, 0.8754, 0.3749], ["Si", 0.3923, 0.6304, 0.3643], ["Si", 0.6301, 0.3689, 0.3779], ["Si", 0.8839, 0.1312, 0.3742], ["Si", 0.6309, 0.8833, 0.3747], ["Si", 0.868, 0.6231, 0.3625], ["Si", 0.0018, 0.2524, 0.3292], ["Si", 0.252, 0.0021, 0.3318], ["Si", 0.004, 0.7557, 0.3297], ["Si", 0.2559, 0.5052, 0.3283], ["Si", 0.5015, 0.2491, 0.3337], ["Si", 0.7551, 0.0064, 0.3321], ["Si", 0.5143, 0.762, 0.3278], ["Si", 0.7402, 0.4899, 0.3286], ["Si", 0.125, 0.125, 0.2879], ["Si", 0.375, 0.375, 0.2879], ["Si", 0.125, 0.625, 0.2879], ["Si", 0.375, 0.875, 0.2879], ["Si", 0.625, 0.125, 0.2879], ["Si", 0.875, 0.375, 0.2879], ["Si", 0.625, 0.625, 0.2879], ["Si", 0.875, 0.875, 0.2879], ["Si", 0.0, 0.0, 0.2468], ["Si", 0.25, 0.25, 0.2468], ["Si", 0.0, 0.5, 0.2468], ["Si", 0.25, 0.75, 0.2468], ["Si", 0.5, 0.0, 0.2468], ["Si", 0.75, 0.25, 0.2468], ["Si", 0.5, 0.5, 0.2468], ["Si", 0.75, 0.75, 0.2468], ["Si", 0.125, 0.375, 0.2056], ["Si", 0.375, 0.125, 0.2056], ["Si", 0.125, 0.875, 0.2056], ["Si", 0.375, 0.625, 0.2056], ["Si", 0.625, 0.375, 0.2056], ["Si", 0.875, 0.125, 0.2056], ["Si", 0.625, 0.875, 0.2056], ["Si", 0.875, 0.625, 0.2056], ["Si", 0.0, 0.25, 0.1645], ["Si", 0.25, 0.0, 0.1645], ["Si", 0.0, 0.75, 0.1645], ["Si", 0.25, 0.5, 0.1645], ["Si", 0.5, 0.25, 0.1645], ["Si", 0.75, 0.0, 0.1645], ["Si", 0.5, 0.75, 0.1645], ["Si", 0.75, 0.5, 0.1645], ["Si", 0.125, 0.125, 0.1234], ["Si", 0.375, 0.375, 0.1234], ["Si", 0.125, 0.625, 0.1234], ["Si", 0.375, 0.875, 0.1234], ["Si", 0.625, 0.125, 0.1234], ["Si", 0.875, 0.375, 0.1234], ["Si", 0.625, 0.625, 0.1234], ["Si", 0.875, 0.875, 0.1234], ["Si", 0.006, 0.9991, 0.0816], ["Si", 0.2528, 0.2464, 0.0815], ["Si", 0.0041, 0.4981, 0.0812], ["Si", 0.246, 0.754, 0.0793], ["Si", 0.4922, 0.0078, 0.0827], ["Si", 0.759, 0.2423, 0.0823], ["Si", 0.4982, 0.5039, 0.0823], ["Si", 0.7491, 0.7536, 0.0866], ["Si", 0.1312, 0.37, 0.0399], ["Si", 0.378, 0.1288, 0.0365], ["Si", 0.1217, 0.8806, 0.035], ["Si", 0.3837, 0.6385, 0.0393], ["Si", 0.6313, 0.3725, 0.0464], ["Si", 0.899, 0.133, 0.0394], ["Si", 0.6314, 0.8875, 0.049], ["Si", 0.8793, 0.6399, 0.0471], ["Si", 0.0369, 0.235, 0.9898], ["Si", 0.2386, 0.0175, 0.9921], ["Si", 0.9603, 0.7799, 0.998], ["Si", 0.2783, 0.4841, 0.0036], ["Si", 0.4924, 0.2883, 0.9999], ["Si", 0.7662, 0.9986, 0.0075], ["Si", 0.5506, 0.7393, 0.0052], ["Si", 0.7389, 0.5202, 0.0117], ["Si", 0.222, 0.967, 0.8442], ["Si", 0.7674, 0.9848, 0.8011], ["N", 0.9002, 0.097, 0.5329], ["O", 0.1939, 0.0742, 0.8774], ["N", 0.8425, 0.4749, 0.9764], ["O", 0.0287, 0.8239, 0.7564], ["N", 0.2407, 0.1867, 0.5984], ["Si", 0.1941, 0.6922, 0.8529], ["O", 0.4078, 0.2349, 0.5333], ["O", 0.2408, 0.6149, 0.4311], ["O", 0.605, 0.3116, 0.752], ["O", 0.8661, 0.106, 0.8044], ["Si", 0.9167, 0.9505, 0.5535], ["N", 0.9552, 0.4593, 0.9149], ["N", 0.9668, 0.5909, 0.5092], ["Si", 0.0042, 0.845, 0.8062], ["Si", 0.4385, 0.7724, 0.7519], ["N", 0.5182, 0.8538, 0.6649], ["O", 0.3129, 0.2325, 0.9166], ["Si", 0.6572, 0.866, 0.6414], ["Si", 0.5807, 0.6359, 0.479], ["Si", 0.7852, 0.5903, 0.6253], ["O", 0.7932, 0.2581, 0.9316], ["O", 0.5307, 0.1843, 0.6013], ["O", 0.7289, 0.4592, 0.6442], ["Si", 0.8553, 0.0332, 0.6367], ["Si", 0.046, 0.0861, 0.5091], ["O", 0.9699, 0.099, 0.6597], ["O", 0.6857, 0.0873, 0.9769], ["O", 0.2886, 0.7421, 0.9405], ["N", 0.2148, 0.4202, 0.6524], ["Si", 0.2266, 0.5711, 0.7742], ["Si", 0.5326, 0.6914, 0.6714], ["Si", 0.4221, 0.872, 0.4848], ["N", 0.6297, 0.9707, 0.8293], ["Si", 0.7187, 0.4639, 0.5434], ["N", 0.9302, 0.5579, 0.6544], ["O", 0.3282, 0.3387, 0.8254], ["Si", 0.9523, 0.2079, 0.7793], ["O", 0.2383, 0.9336, 0.597], ["Si", 0.3423, 0.0323, 0.7637], ["N", 0.7561, 0.9597, 0.67], ["Si", 0.7833, 0.2008, 0.5154], ["O", 0.0804, 0.5392, 0.7655], ["N", 0.1595, 0.1793, 0.5137], ["Si", 0.8984, 0.3551, 0.9482], ["N", 0.5415, 0.2702, 0.9494], ["Si", 0.0103, 0.4249, 0.7893], ["N", 0.0824, 0.7525, 0.4726], ["N", 0.766, 0.2023, 0.4656], ["N", 0.3702, 0.8451, 0.4343], ["O", 0.5231, 0.6897, 0.7228], ["O", 0.763, 0.4759, 0.7199], ["N", 0.2467, 0.8323, 0.8698], ["Si", 0.2759, 0.0555, 0.6217], ["Si", 0.975, 0.6377, 0.4572], ["N", 0.873, 0.8241, 0.5257], ["N", 0.8703, 0.349, 0.778], ["N", 0.3782, 0.3851, 0.9809], ["Si", 0.2637, 0.3059, 0.7812], ["Si", 0.1614, 0.654, 0.9398], ["O", 0.0453, 0.365, 0.6081], ["O", 0.5856, 0.8187, 0.9625], ["N", 0.001, 0.996, 0.4662], ["Si", 0.4518, 0.9798, 0.6882], ["O", 0.3878, 0.442, 0.8954], ["N", 0.4331, 0.5798, 0.6597], ["N", 0.3195, 0.8957, 0.5196], ["O", 0.9034, 0.9363, 0.6024], ["O", 0.7652, 0.6698, 0.948], ["O", 0.5032, 0.5225, 0.836], ["N", 0.2746, 0.3686, 0.4498], ["Si", 0.1726, 0.8378, 0.7479], ["N", 0.5529, 0.1047, 0.7041], ["N", 0.7987, 0.5778, 0.5747], ["Si", 0.4052, 0.3398, 0.9313], ["Si", 0.8366, 0.4504, 0.679], ["Si", 0.2612, 0.2376, 0.5444], ["N", 0.4976, 0.754, 0.7998], ["Si", 0.651, 0.0972, 0.59], ["O", 0.6816, 0.6891, 0.8455], ["O", 0.0721, 0.9584, 0.5421], ["N", 0.8562, 0.8589, 0.8207], ["N", 0.305, 0.9817, 0.9439], ["Si", 0.8009, 0.7638, 0.8623], ["O", 0.2313, 0.565, 0.5045], ["O", 0.774, 0.1392, 0.6149], ["N", 0.3296, 0.0412, 0.6667], ["N", 0.1408, 0.6072, 0.8912], ["O", 0.7861, 0.1809, 0.7049], ["O", 0.6349, 0.0968, 0.9002], ["O", 0.2441, 0.3804, 0.563], ["Si", 0.492, 0.2408, 0.7251], ["Si", 0.9336, 0.1964, 0.6951], ["N", 0.2714, 0.5816, 0.8248], ["N", 0.4298, 0.9248, 0.7383], ["O", 0.5866, 0.3984, 0.5566], ["Si", 0.6246, 0.9601, 0.8819], ["N", 0.1419, 0.1285, 0.9675], ["N", 0.8973, 0.6631, 0.8841], ["O", 0.0776, 0.727, 0.8236], ["Si", 0.6669, 0.1815, 0.9388], ["O", 0.6398, 0.9479, 0.5989], ["Si", 0.7309, 0.8123, 0.9469], ["O", 0.2053, 0.9796, 0.7467], ["O", 0.8054, 0.3462, 0.5324], ["N", 0.271, 0.7195, 0.7526], ["Si", 0.7039, 0.0552, 0.7091], ["O", 0.6745, 0.5288, 0.7868], ["N", 0.6374, 0.6413, 0.4295], ["O", 0.1477, 0.739, 0.5547], ["N", 0.8652, 0.7568, 0.4456], ["N", 0.8361, 0.8777, 0.9813], ["N", 0.3604, 0.1921, 0.7572], ["N", 0.4776, 0.8896, 0.8826], ["N", 0.0156, 0.6917, 0.9588], ["O", 0.5039, 0.9915, 0.4658], ["N", 0.7407, 0.8666, 0.8987], ["N", 0.3522, 0.9806, 0.8135], ["Si", 0.1932, 0.336, 0.6066], ["Si", 0.3621, 0.4541, 0.6694], ["Si", 0.1182, 0.6587, 0.514], ["Si", 0.3694, 0.4685, 0.8466], ["O", 0.9931, 0.1448, 0.7368], ["Si", 0.5908, 0.6226, 0.8145], ["Si", 0.538, 0.2543, 0.5554], ["N", 0.4629, 0.5363, 0.4626], ["O", 0.8816, 0.3892, 0.4239], ["O", 0.9985, 0.4779, 0.8341], ["Si", 0.0419, 0.4403, 0.6504], ["Si", 0.9536, 0.8482, 0.4773], ["O", 0.1344, 0.1527, 0.426], ["Si", 0.3415, 0.8583, 0.9119], ["Si", 0.2336, 0.1107, 0.9235], ["O", 0.4308, 0.3403, 0.6929], ["O", 0.2001, 0.5366, 0.9661], ["Si", 0.8915, 0.5938, 0.9385], ["O", 0.7302, 0.9869, 0.7532], ["O", 0.2891, 0.442, 0.7573], ["N", 0.702, 0.5862, 0.5088], ["Si", 0.7221, 0.4089, 0.761], ["N", 0.6815, 0.7052, 0.6441], ["N", 0.6101, 0.6005, 0.006], ["O", 0.0948, 0.9601, 0.8181], ["Si", 0.8361, 0.6598, 0.5301], ["Si", 0.9985, 0.5477, 0.876], ["N", 0.6545, 0.1536, 0.5418], ["Si", 0.3025, 0.5122, 0.4634], ["O", 0.524, 0.7633, 0.4967], ["Si", 0.4854, 0.8926, 0.8283], ["Si", 0.21, 0.8782, 0.5515], ["N", 0.1, 0.29, 0.7887], ["N", 0.9566, 0.3469, 0.6843]]}, "structure_after_r2scan": {"lattice_angstrom": [[10.88, 0.0, 0.0], [0.0, 10.88, 0.0], [0.0, 0.0, 33.068]], "sites_fractional": [["Si", 0.0362, 0.0328, 0.4164], ["Si", 0.2324, 0.2587, 0.4151], ["Si", 0.9719, 0.4868, 0.4052], ["Si", 0.2726, 0.7405, 0.4087], ["Si", 0.4658, 0.9621, 0.4169], ["Si", 0.7845, 0.2624, 0.4214], ["Si", 0.5213, 0.5332, 0.4119], ["Si", 0.7475, 0.7266, 0.4086], ["Si", 0.1244, 0.3832, 0.3681], ["Si", 0.3719, 0.1251, 0.3761], ["Si", 0.1265, 0.8705, 0.3739], ["Si", 0.3903, 0.6259, 0.3628], ["Si", 0.6254, 0.3666, 0.3765], ["Si", 0.8815, 0.1259, 0.3727], ["Si", 0.6305, 0.8813, 0.3745], ["Si", 0.8662, 0.6198, 0.3617], ["Si", 0.0004, 0.2511, 0.3293], ["Si", 0.2502, 0.9997, 0.3317], ["Si", 0.0016, 0.7526, 0.3291], ["Si", 0.2529, 0.5023, 0.3277], ["Si", 0.4991, 0.2466, 0.3326], ["Si", 0.7526, 0.0036, 0.3312], ["Si", 0.5128, 0.7603, 0.3281], ["Si", 0.7384, 0.4876, 0.3282], ["Si", 0.125, 0.125, 0.2879], ["Si", 0.375, 0.375, 0.2879], ["Si", 0.125, 0.625, 0.2879], ["Si", 0.375, 0.875, 0.2879], ["Si", 0.625, 0.125, 0.2879], ["Si", 0.875, 0.375, 0.2879], ["Si", 0.625, 0.625, 0.2879], ["Si", 0.875, 0.875, 0.2879], ["Si", 0.0, 0.0, 0.2468], ["Si", 0.25, 0.25, 0.2468], ["Si", 0.0, 0.5, 0.2468], ["Si", 0.25, 0.75, 0.2468], ["Si", 0.5, 0.0, 0.2468], ["Si", 0.75, 0.25, 0.2468], ["Si", 0.5, 0.5, 0.2468], ["Si", 0.75, 0.75, 0.2468], ["Si", 0.125, 0.375, 0.2056], ["Si", 0.375, 0.125, 0.2056], ["Si", 0.125, 0.875, 0.2056], ["Si", 0.375, 0.625, 0.2056], ["Si", 0.625, 0.375, 0.2056], ["Si", 0.875, 0.125, 0.2056], ["Si", 0.625, 0.875, 0.2056], ["Si", 0.875, 0.625, 0.2056], ["Si", 0.0, 0.25, 0.1645], ["Si", 0.25, 0.0, 0.1645], ["Si", 0.0, 0.75, 0.1645], ["Si", 0.25, 0.5, 0.1645], ["Si", 0.5, 0.25, 0.1645], ["Si", 0.75, 0.0, 0.1645], ["Si", 0.5, 0.75, 0.1645], ["Si", 0.75, 0.5, 0.1645], ["Si", 0.125, 0.125, 0.1234], ["Si", 0.375, 0.375, 0.1234], ["Si", 0.125, 0.625, 0.1234], ["Si", 0.375, 0.875, 0.1234], ["Si", 0.625, 0.125, 0.1234], ["Si", 0.875, 0.375, 0.1234], ["Si", 0.625, 0.625, 0.1234], ["Si", 0.875, 0.875, 0.1234], ["Si", 0.0041, 0.9991, 0.0811], ["Si", 0.2505, 0.247, 0.081], ["Si", 0.0022, 0.4977, 0.0812], ["Si", 0.2446, 0.7534, 0.0788], ["Si", 0.4892, 0.0099, 0.0827], ["Si", 0.7572, 0.2426, 0.0817], ["Si", 0.4962, 0.5035, 0.0825], ["Si", 0.7465, 0.7539, 0.086], ["Si", 0.1252, 0.3679, 0.0392], ["Si", 0.3712, 0.1256, 0.035], ["Si", 0.1145, 0.8758, 0.0339], ["Si", 0.3765, 0.6311, 0.0388], ["Si", 0.6207, 0.3658, 0.0459], ["Si", 0.893, 0.1288, 0.0383], ["Si", 0.6279, 0.8901, 0.0493], ["Si", 0.8764, 0.6388, 0.0467], ["Si", 0.0279, 0.2321, 0.9899], ["Si", 0.2286, 0.0139, 0.9911], ["Si", 0.9509, 0.7748, 0.996], ["Si", 0.2688, 0.4801, 0.0017], ["Si", 0.4825, 0.2826, 0.9981], ["Si", 0.7604, 0.9944, 0.0055], ["Si", 0.5431, 0.743, 0.0053], ["Si", 0.7322, 0.5121, 0.0119], ["Si", 0.2046, 0.9607, 0.8434], ["Si", 0.7495, 0.9751, 0.7993], ["N", 0.8908, 0.0877, 0.5317], ["O", 0.1786, 0.0692, 0.8764], ["N", 0.8294, 0.4709, 0.9749], ["O", 0.0107, 0.8175, 0.7554], ["N", 0.2246, 0.18, 0.5963], ["Si", 0.1789, 0.6857, 0.8515], ["O", 0.3951, 0.2296, 0.5316], ["O", 0.2364, 0.6097, 0.4298], ["O", 0.5864, 0.3013, 0.7506], ["O", 0.8471, 0.0972, 0.8022], ["Si", 0.9078, 0.9419, 0.5525], ["N", 0.9409, 0.4515, 0.9134], ["N", 0.9615, 0.585, 0.5088], ["Si", 0.9875, 0.8377, 0.8051], ["Si", 0.4181, 0.7631, 0.7503], ["N", 0.4993, 0.8452, 0.6623], ["O", 0.3018, 0.2273, 0.9151], ["Si", 0.6384, 0.8561, 0.6393], ["Si", 0.5762, 0.6309, 0.4778], ["Si", 0.7683, 0.5805, 0.624], ["O", 0.782, 0.2532, 0.931], ["O", 0.5179, 0.175, 0.5987], ["O", 0.7109, 0.4474, 0.6408], ["Si", 0.8389, 0.0215, 0.6351], ["Si", 0.037, 0.0792, 0.5084], ["O", 0.9532, 0.0865, 0.6583], ["O", 0.6767, 0.0792, 0.9747], ["O", 0.2743, 0.7356, 0.9388], ["N", 0.1959, 0.4119, 0.6508], ["Si", 0.2078, 0.5628, 0.7727], ["Si", 0.5139, 0.6822, 0.6697], ["Si", 0.4183, 0.8673, 0.4836], ["N", 0.6123, 0.9616, 0.8274], ["Si", 0.7086, 0.456, 0.5417], ["N", 0.9108, 0.546, 0.6526], ["O", 0.3092, 0.3317, 0.8233], ["Si", 0.9339, 0.1992, 0.7776], ["O", 0.2338, 0.9278, 0.5946], ["Si", 0.3235, 0.0228, 0.7622], ["N", 0.737, 0.9499, 0.6677], ["Si", 0.7746, 0.1919, 0.5144], ["O", 0.0616, 0.5305, 0.7635], ["N", 0.1494, 0.1747, 0.5107], ["Si", 0.8877, 0.3494, 0.948], ["N", 0.5311, 0.2633, 0.9475], ["Si", 0.9923, 0.4162, 0.7878], ["N", 0.077, 0.7459, 0.4718], ["N", 0.763, 0.1941, 0.4641], ["N", 0.3693, 0.8405, 0.432], ["O", 0.503, 0.6824, 0.7206], ["O", 0.7408, 0.4608, 0.7166], ["N", 0.2298, 0.8262, 0.8687], ["Si", 0.2619, 0.05, 0.6203], ["Si", 0.9694, 0.6314, 0.457], ["N", 0.8657, 0.8162, 0.5243], ["N", 0.8525, 0.341, 0.7757], ["N", 0.3709, 0.3827, 0.979], ["Si", 0.2449, 0.2976, 0.7793], ["Si", 0.1474, 0.6468, 0.938], ["O", 0.028, 0.3574, 0.6055], ["O", 0.5755, 0.8161, 0.9617], ["N", 0.9954, 0.9899, 0.4647], ["Si", 0.4335, 0.9704, 0.6868], ["O", 0.3752, 0.4354, 0.8933], ["N", 0.4157, 0.569, 0.6578], ["N", 0.3109, 0.8916, 0.5166], ["O", 0.891, 0.925, 0.6011], ["O", 0.7499, 0.663, 0.9444], ["O", 0.4866, 0.5111, 0.8321], ["N", 0.2716, 0.3646, 0.4473], ["Si", 0.1542, 0.8295, 0.7462], ["N", 0.5352, 0.0944, 0.7024], ["N", 0.7851, 0.5704, 0.5732], ["Si", 0.395, 0.3343, 0.9296], ["Si", 0.8167, 0.4363, 0.6764], ["Si", 0.2483, 0.2313, 0.5429], ["N", 0.4798, 0.7458, 0.798], ["Si", 0.637, 0.0868, 0.5874], ["O", 0.6658, 0.6789, 0.8432], ["O", 0.0646, 0.951, 0.5408], ["N", 0.8384, 0.8499, 0.8187], ["N", 0.2911, 0.9765, 0.9424], ["Si", 0.7843, 0.7545, 0.8605], ["O", 0.225, 0.5583, 0.503], ["O", 0.7608, 0.1272, 0.6119], ["N", 0.3118, 0.0341, 0.6656], ["N", 0.1264, 0.5991, 0.8894], ["O", 0.7678, 0.1701, 0.7022], ["O", 0.6246, 0.0903, 0.8981], ["O", 0.2285, 0.3738, 0.5612], ["Si", 0.474, 0.23, 0.7238], ["Si", 0.9154, 0.1846, 0.6935], ["N", 0.2553, 0.5748, 0.8228], ["N", 0.4098, 0.9152, 0.7364], ["O", 0.5755, 0.3904, 0.5535], ["Si", 0.609, 0.9531, 0.8803], ["N", 0.1317, 0.1259, 0.9666], ["N", 0.8826, 0.6542, 0.8817], ["O", 0.0629, 0.7199, 0.8218], ["Si", 0.6562, 0.1743, 0.9371], ["O", 0.6245, 0.9374, 0.5963], ["Si", 0.7196, 0.8061, 0.9452], ["O", 0.1866, 0.9718, 0.7451], ["O", 0.795, 0.3381, 0.5306], ["N", 0.2523, 0.7097, 0.7502], ["Si", 0.6859, 0.0445, 0.7074], ["O", 0.6565, 0.5232, 0.7831], ["N", 0.6311, 0.6385, 0.4276], ["O", 0.1441, 0.7325, 0.5537], ["N", 0.8613, 0.7504, 0.4442], ["N", 0.8268, 0.8714, 0.9791], ["N", 0.3413, 0.1829, 0.7553], ["N", 0.4611, 0.8836, 0.881], ["N", 0.0021, 0.6857, 0.9564], ["O", 0.5004, 0.9866, 0.4648], ["N", 0.7247, 0.8583, 0.8964], ["N", 0.3336, 0.9713, 0.8118], ["Si", 0.1761, 0.3296, 0.6048], ["Si", 0.3436, 0.4446, 0.669], ["Si", 0.1123, 0.6518, 0.5134], ["Si", 0.3526, 0.4608, 0.8444], ["O", 0.9735, 0.1343, 0.7352], ["Si", 0.5737, 0.6146, 0.8121], ["Si", 0.5265, 0.2462, 0.5533], ["N", 0.4575, 0.5328, 0.461], ["O", 0.8766, 0.3821, 0.4215], ["O", 0.9833, 0.4684, 0.8326], ["Si", 0.0235, 0.4293, 0.6488], ["Si", 0.9475, 0.8421, 0.4763], ["O", 0.132, 0.1462, 0.4223], ["Si", 0.3257, 0.8525, 0.9107], ["Si", 0.221, 0.1065, 0.9223], ["O", 0.4132, 0.3294, 0.6913], ["O", 0.1881, 0.5301, 0.9644], ["Si", 0.8775, 0.5882, 0.9364], ["O", 0.7129, 0.9761, 0.7512], ["O", 0.2694, 0.4335, 0.7551], ["N", 0.6972, 0.5773, 0.5062], ["Si", 0.7033, 0.3996, 0.7591], ["N", 0.6624, 0.6952, 0.642], ["N", 0.6214, 0.6151, 0.0097], ["O", 0.0769, 0.9535, 0.8174], ["Si", 0.8292, 0.6515, 0.5293], ["Si", 0.9843, 0.5388, 0.8745], ["N", 0.6427, 0.1455, 0.5393], ["Si", 0.2978, 0.5075, 0.4625], ["O", 0.5205, 0.7592, 0.4949], ["Si", 0.4674, 0.8845, 0.8268], ["Si", 0.2044, 0.8717, 0.5496], ["N", 0.0808, 0.2811, 0.7863], ["N", 0.9375, 0.3342, 0.6814]]}, "definitions": "The barrier for holes is the channel's valence edge less the insulator's, and that for electrons is the insulator's conduction edge less the channel's. By our own rule, the glass's valence edge passes over one filled level for every 20 anions, which in oxides usually puts it 0.2 to 0.7 eV under the highest, and with nitrogen can put it further. Its conduction edge passes over up to as many empty levels that are spread over fewer than ten atoms.", "notes_on_the_results": {"why_null": "Most of this design's stacks have no gap, so charge can cross their interfaces and pin the line-up. The mean barriers are left null, as are those of each stack with no gap."}, "run_times": ["r²SCAN and HSE06 on the channel's crystal in our DFT code (8 atoms): 26 s on 16 vCPUs (Intel Xeon).", "melt, quench and vibrations of the glass with PET-MAD, 6 runs (125 atoms): 1,807 to 3,124 s each on 4 vCPUs (AMD EPYC).", "r²SCAN relaxation of the glass in our DFT code, 5 runs (125 atoms): 89 to 434 s each on 16 vCPUs (AMD EPYC).", "levels of the glass in our DFT code, once with HSE06 and twice with dielectric-dependent PBE0, 5 runs (125 atoms): 281 to 481 s each on 16 vCPUs (AMD EPYC, Intel Xeon).", "r²SCAN relaxation of the glass in our DFT code, with no result: 279 s on 16 vCPUs (AMD EPYC).", "melt and quench of the insulator on the channel with PET-MAD, 10 runs (241 atoms): 1,400 to 1,699 s each on 16 vCPUs (AMD EPYC, Intel Xeon).", "r²SCAN relaxation of the stack in our DFT code, 10 runs (241 atoms): 78 to 253 s each on 16 vCPUs (AMD EPYC, Intel Xeon)."]}